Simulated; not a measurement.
{"formula": "Sr2MgAg3Sn4", "space_group": "P-4m2", "property": "electric field gradients and quadrupole couplings", "method": {"name": "r²SCAN", "program": "dft", "known_error": "In our tests on 74 crystals, 83 quadrupole couplings of various elements lay typically 10% from the measured ones, and within 25% four times in five, though small ones can be far off."}, "notes": ["The gradients are for atoms at rest. Vzz is the tensor's principal value of largest size. A coupling is the size of eQVzz/h, for the isotope's tabulated quadrupole moment Q (Stone, IAEA, INDC(NDS)-0833, 2021). A site's number counts its element's sites in the structure's order.", "Spin–orbit coupling is left out, which can move the gradients at and beside Sn. In our tests it moved some heavy elements' by next to nothing, and Bi's in Bi₂Se₃ by over half."], "caution": "Some of these results are doubtful; see the notes after them.", "structure": {"cell": {"a": 4.586, "c": 12.307}, "sites": [["Sr", "2g", 0, 0.5, 0.2509], ["Mg", "1a", 0, 0, 0], ["Ag", "1b", 0.5, 0.5, 0], ["Ag", "2g", 0, 0.5, 0.6404], ["Sn", "1c", 0.5, 0.5, 0.5], ["Sn", "1d", 0, 0, 0.5], ["Sn", "2g", 0, 0.5, 0.8608]], "relaxed_in": "r²SCAN", "starting_structure": "a calculated one from the Alexandria database"}, "values": {"sites": {"Sr": {"Vzz_1e21_V_per_m2": 2.92, "asymmetry": 0.1, "isotope": "87Sr", "quadrupole_coupling_size_MHz": 21.5, "highest_NQR_line_MHz": 3.59}, "Mg": {"Vzz_1e21_V_per_m2": -0.57, "asymmetry": 0.0, "Vzz_axis": "along c", "isotope": "25Mg", "quadrupole_coupling_size_MHz": 2.75, "highest_NQR_line_MHz": 0.825}, "Ag1": {"Vzz_1e21_V_per_m2": -1.35, "asymmetry": 0.0}, "Ag2": {"Vzz_1e21_V_per_m2": -5.95, "asymmetry": 0.05}, "Sn1": {"Vzz_1e21_V_per_m2": -14.8, "asymmetry": 0.0}, "Sn2": {"Vzz_1e21_V_per_m2": -16.2, "asymmetry": 0.0}, "Sn3": {"Vzz_1e21_V_per_m2": 8.52, "asymmetry": 0.23}}}, "ground_state": {"method": "r²SCAN", "program": "dft", "energy_above_hull_meV_per_atom": 15, "magnetic_order": "none"}, "notes_on_the_results": {"notes": ["At Sr, Ag1, Ag2, Sn1, Sn2 and Sn3, a coarser mesh of k-points may change the gradient by up to a quarter, or by 0.04 × 10²¹ V/m² where it is small."]}, "run_times": {"this_property": ["r²SCAN single point with electric field gradients, 2 runs (10 atoms): 17 s (726 k-points) and 26 s (1,568 k-points) on 16 vCPUs (AMD EPYC)."]}}